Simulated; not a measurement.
{"formula": "Sc2MgHfAs4", "space_group": "P2/m", "property": "orbital make-up of the electronic states", "method": {"name": "r²SCAN, with Löwdin's projections of the states", "program": "our DFT code", "known_error": "In our tests on 61 crystals, our DFT code and VASP agreed within 0.05 eV on a centre and 1 point on a share nine times in ten, but another choice of orbitals often changes a share by 10 to 60% of itself, and typically moves a centre by 0.1 eV, or by 0.3 for an early metal's d and 0.7 for a metal's p."}, "notes": ["Our DFT code projects the states on free atoms' orbitals, made orthogonal by Löwdin's method, and our own script averages over energy, so counts and shares are approximate.", "A shell's centre is the mean energy of the middle 80% of its filled states, over all its element's atoms, and its marks are the means around their 10% and 90% points. Its count includes its share of the bonds, so a formally empty shell has one too.", "Energies are from the Fermi level, and states are counted down to −17 eV. A shell may have gaps between its marks, so its centre is a mean and needn't be a level. Weight in a distant band can pull a mark far out, and the centre too.", "Densities of states are of both spins, and are converged to about 5%, except beside narrow peaks and in dips. Those at the Fermi level are averaged over about 0.1 eV, so beside a steep edge they take in its tail.", "The rest of the states lies in shells that aren't named, such as most elements' outer s, or in no orbital, as between the atoms. Most metals' empty p shells aren't projected on, so their neighbours' counts and shares take in part of that weight.", "The d shell of Sc is wide enough to take in part of the neighbours' states, so its weight in the filled states and at the Fermi level can be too high.", "These states are calculated without spin–orbit coupling, which would split Hf 5d."], "structure": {"cell": {"a": 6.689, "b": 3.862, "c": 6.717, "beta": 109.53}, "sites": [["Sc", "1a", 0, 0, 0], ["Sc", "1f", 0, 0.5, 0.5], ["Mg", "1e", 0.5, 0.5, 0], ["Hf", "1g", 0.5, 0, 0.5], ["As", "2m", 0.2515, 0, 0.7473], ["As", "2n", 0.2512, 0.5, 0.2536]], "relaxed_in": "r²SCAN", "starting_structure": "a calculated one from the Alexandria database"}, "values": {"filled_shells": {"Sc 3d": {"electrons_per_atom": 1.8, "centre_eV": null, "lower_mark_eV": null, "upper_mark_eV": -1.0}, "Hf 5d": {"electrons_per_atom": 2.8, "centre_eV": null, "lower_mark_eV": null, "upper_mark_eV": -1.2}, "As 4s": {"electrons_per_atom": 1.6, "centre_eV": -10.79, "lower_mark_eV": -11.6, "upper_mark_eV": -8.9}, "As 4p": {"electrons_per_atom": 4.2, "centre_eV": -2.7, "lower_mark_eV": -4.5, "upper_mark_eV": -1.0}}, "states_at_the_fermi_level_per_eV_per_atom": 0.12, "mean_states_per_eV_per_atom_in_ranges_from_the_fermi_level": {"−1.5 to 0 eV": 0.4, "−0.3 to 0 eV": 0.12, "0 to 0.3 eV": 0.12, "0 to 1.5 eV": 0.26}, "shares_at_the_fermi_level_percent": {"As 4p": 43, "Sc 3d": 30, "Hf 5d": 22, "the rest": 4}, "states_at_the_fermi_level_per_eV_per_atom_of_its_element": {"Sc 3d": 0.14, "Hf 5d": 0.21, "As 4s": 0.001, "As 4p": 0.1}}, "ground_state": {"method": "r²SCAN", "program": "our DFT code", "energy_above_hull_meV_per_atom": 26, "magnetic_order": "none"}, "notes_on_the_results": {"notes": ["Part of Sc 3d lies far down, among the s bands, which pull its lower mark down to −7.6 eV, and can pull its centre too, which comes out at −2.52 eV, so neither is given as a value.", "Part of Hf 5d lies far down, among the s bands, which pull its lower mark down to −9.2 eV, and can pull its centre too, which comes out at −3.38 eV, so neither is given as a value.", "Within 1.5 eV of the Fermi level the density of states, per eV and atom and averaged over about 0.1 eV, is highest (0.93) at the lower end of that range. Within 1.5 eV of the Fermi level it is lowest (0.11) at +0.05 eV."]}, "run_times": {"this_property": ["Our DFT code, r²SCAN single point with density of states (8 atoms, 324 k-points, 2,057-point k-mesh for the density of states): 36 s on 16 vCPUs (AMD EPYC)."]}}